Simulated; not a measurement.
{"formula": "NaC2O3N2H3", "space_group": "P2_1/m", "property": "phonon spectrum", "method": {"name": "harmonic phonons by finite displacements in r²SCAN", "program": "The DFT code for the forces and phonopy 4.13 for the dynamical matrices, with our own scripts for the force constants, their interpolation and the sums", "known_error": "In our tests of r²SCAN on insulators without moments, the highest optical frequency at Γ, without any longitudinal shift, was typically 1.3% from the measured one (91 crystals) and the entropy at 298 K 1.2% (62), with nine in ten within about 6 and 4%, but one soft polar mode was 30% too low. Those tests had phonopy's usual interpolation, and not this one, which hasn't been tested against measurement. It's least sure for the softest sound waves, which it can make too stiff or too soft, and so for the displacements, above all in layers, chains or molecules."}, "notes": ["The force constants are from frozen waves at 8 distinct wavevectors, on a superlattice that is at least 9 Å across. One further wave was calculated apart, and the interpolation doesn't use it.", "The LO–TO splitting is from Born charges and ε∞ found by perturbation theory with r²SCAN.", "The optical frequencies at Γ are without the shift of the longitudinal modes.", "On a superlattice under 10 Å across the displacements may be off by 5% or more, since it has few of the long waves on which they rest.", "The sums over the modes are given whether or not the crystal survives to each temperature, and leave out anharmonicity and thermal expansion.", "An instability between the calculated wavevectors could be missed, as could a weak one to a uniform strain.", "The Debye temperature is that of a Debye spectrum with the same mean frequency, and can lie far from the usual one, which rests on the sound waves.", "Wavevectors q are in the reciprocal axes of the conventional cell.", "The remaining notes are on the crystal's structure and ground state.", "The gap in r²SCAN is typically 20 to 30% too narrow, by our tests."], "values": {"has_imaginary_modes": false, "highest_frequency_cm-1": 3260, "optical_frequencies_at_gamma_cm-1": [80, 92, 93, 106, 107, 121, 127, 145, 146, 153, 161, 165, 174, 192, 201, 205, 240, 244, 253, 282, 283, 350, 356, 546, 547, 578, 579, 676, 676, 707, 709, 762, 763, 819, 827, 846, 866, 932, 940, 943, 951, 1040, 1047, 1189, 1190, 1213, 1214, 1308, 1308, 1382, 1383, 1509, 1514, 1547, 1558, 1643, 1646, 3153, 3154, 3189, 3189, 3258, 3258], "highest_longitudinal_frequency_at_gamma_cm-1": 3260, "frequencies_at_zone_boundary_cm-1": {"q = (0, 0, 1/2)": [30, 69, 76, 82, 103, 104, 108, 116, 132, 139, 152, 153, 165, 169, 192, 195, 201, 206, 220, 245, 246, 247, 249, 265, 331, 332, 547, 547, 586, 590, 662, 662, 706, 710, 782, 783, 819, 823, 845, 863, 935, 944, 950, 969, 1052, 1067, 1182, 1197, 1217, 1217, 1302, 1303, 1414, 1415, 1484, 1488, 1575, 1582, 1654, 1654, 3179, 3189, 3189, 3236, 3258, 3258], "q = (0, 1/2, 0)": [46, 46, 53, 53, 95, 95, 115, 115, 122, 122, 149, 149, 152, 152, 175, 175, 198, 198, 217, 217, 265, 265, 282, 282, 353, 353, 546, 546, 579, 579, 676, 676, 709, 709, 763, 763, 826, 826, 861, 861, 939, 939, 948, 948, 1044, 1044, 1190, 1190, 1213, 1213, 1308, 1308, 1382, 1382, 1512, 1512, 1552, 1552, 1644, 1644, 3153, 3153, 3189, 3189, 3258, 3258], "q = (1/2, 0, 1/2)": [46, 89, 93, 96, 99, 110, 125, 129, 130, 131, 139, 157, 157, 172, 189, 190, 212, 214, 219, 233, 241, 249, 250, 258, 330, 334, 548, 556, 580, 580, 661, 661, 707, 710, 780, 780, 822, 824, 846, 864, 926, 936, 948, 967, 1046, 1048, 1190, 1193, 1217, 1220, 1318, 1319, 1418, 1442, 1485, 1489, 1559, 1578, 1656, 1659, 3172, 3180, 3194, 3199, 3259, 3260], "q = (1/2, 0, 0)": [64, 71, 72, 85, 88, 112, 116, 121, 126, 134, 135, 141, 160, 168, 170, 176, 187, 212, 221, 236, 246, 246, 263, 265, 354, 354, 548, 554, 575, 576, 678, 678, 708, 709, 759, 760, 822, 828, 845, 866, 925, 934, 941, 953, 1035, 1043, 1194, 1211, 1217, 1223, 1325, 1328, 1386, 1399, 1513, 1516, 1553, 1562, 1643, 1646, 3149, 3151, 3191, 3192, 3259, 3260], "q = (1/2, 1/2, 0)": [73, 73, 89, 89, 113, 113, 118, 118, 130, 130, 139, 139, 160, 160, 171, 171, 198, 198, 226, 226, 243, 243, 264, 264, 353, 353, 553, 553, 576, 576, 678, 678, 710, 710, 759, 759, 827, 827, 857, 857, 929, 929, 947, 947, 1039, 1039, 1201, 1201, 1219, 1219, 1326, 1326, 1392, 1392, 1516, 1516, 1554, 1554, 1644, 1644, 3150, 3150, 3191, 3191, 3259, 3259], "q = (0, 1/2, 1/2)": [84, 84, 90, 90, 102, 102, 111, 111, 124, 124, 152, 152, 170, 170, 191, 191, 206, 206, 232, 232, 248, 248, 252, 252, 331, 331, 547, 547, 587, 587, 662, 662, 709, 709, 782, 782, 822, 822, 854, 854, 940, 940, 961, 961, 1056, 1056, 1186, 1186, 1216, 1216, 1302, 1302, 1414, 1414, 1485, 1485, 1573, 1573, 1653, 1653, 3189, 3189, 3196, 3196, 3258, 3258], "q = (1/2, 1/2, 1/2)": [92, 92, 100, 100, 109, 109, 119, 119, 130, 130, 148, 148, 166, 166, 187, 187, 212, 212, 227, 227, 235, 235, 259, 259, 332, 332, 553, 553, 579, 579, 661, 661, 710, 710, 780, 780, 824, 824, 856, 856, 931, 931, 957, 957, 1046, 1046, 1192, 1192, 1218, 1218, 1318, 1318, 1430, 1430, 1486, 1486, 1565, 1565, 1656, 1656, 3176, 3176, 3194, 3194, 3259, 3259]}, "dispersion_cm-1": {"(ζ, 0, 0)": {"ζ = 0": [0, 0, 0, 80, 92, 93, 106, 107, 121, 127, 145, 146, 153, 161, 165, 175, 192, 205, 227, 240, 244, 253, 282, 294, 350, 357, 546, 547, 578, 581, 676, 680, 707, 709, 762, 764, 819, 827, 846, 866, 932, 940, 943, 953, 1040, 1047, 1189, 1207, 1214, 1218, 1308, 1317, 1382, 1384, 1509, 1524, 1550, 1558, 1643, 1646, 3153, 3155, 3189, 3189, 3258, 3259], "ζ = 1/4*": [34, 46, 84, 88, 91, 97, 109, 112, 116, 124, 145, 150, 159, 162, 167, 172, 191, 209, 222, 238, 246, 248, 272, 282, 352, 356, 546, 551, 575, 579, 677, 679, 708, 709, 760, 762, 820, 828, 845, 866, 928, 938, 941, 953, 1038, 1046, 1192, 1209, 1217, 1219, 1317, 1323, 1383, 1392, 1510, 1522, 1552, 1560, 1643, 1646, 3149, 3156, 3190, 3190, 3258, 3259], "ζ = 1/2": [64, 71, 72, 85, 88, 112, 116, 121, 126, 134, 135, 141, 160, 168, 170, 176, 187, 212, 221, 236, 246, 246, 263, 265, 354, 354, 548, 554, 575, 576, 678, 678, 708, 709, 759, 760, 822, 828, 845, 866, 925, 934, 941, 953, 1035, 1043, 1194, 1211, 1217, 1223, 1325, 1328, 1386, 1399, 1513, 1516, 1553, 1562, 1643, 1646, 3149, 3151, 3191, 3192, 3259, 3260]}, "(0, ζ, 0)": {"ζ = 0": [0, 0, 0, 80, 92, 93, 106, 109, 121, 129, 145, 146, 153, 162, 165, 174, 201, 201, 211, 240, 253, 269, 282, 283, 350, 356, 546, 547, 578, 579, 676, 676, 707, 709, 762, 763, 825, 827, 861, 866, 940, 941, 943, 951, 1040, 1047, 1189, 1190, 1213, 1214, 1308, 1308, 1382, 1383, 1509, 1514, 1547, 1558, 1643, 1646, 3153, 3154, 3189, 3189, 3258, 3258], "ζ = 1/4*": [23, 26, 51, 68, 76, 107, 110, 113, 118, 136, 137, 148, 152, 161, 167, 176, 199, 200, 211, 230, 259, 268, 282, 282, 351, 355, 546, 547, 579, 579, 676, 676, 708, 709, 762, 763, 825, 826, 860, 864, 939, 942, 944, 950, 1041, 1046, 1189, 1190, 1213, 1214, 1308, 1308, 1382, 1383, 1510, 1513, 1548, 1556, 1643, 1645, 3153, 3153, 3189, 3189, 3258, 3258], "ζ = 1/2": [46, 46, 53, 53, 95, 95, 115, 115, 122, 122, 149, 149, 152, 152, 175, 175, 198, 198, 217, 217, 265, 265, 282, 282, 353, 353, 546, 546, 579, 579, 676, 676, 709, 709, 763, 763, 826, 826, 861, 861, 939, 939, 948, 948, 1044, 1044, 1190, 1190, 1213, 1213, 1308, 1308, 1382, 1382, 1512, 1512, 1552, 1552, 1644, 1644, 3153, 3153, 3189, 3189, 3258, 3258]}, "(0, 0, ζ)": {"ζ = 0": [0, 0, 0, 80, 92, 93, 106, 107, 121, 127, 145, 146, 153, 161, 165, 185, 192, 205, 214, 240, 244, 254, 282, 283, 350, 376, 546, 547, 578, 586, 676, 679, 707, 709, 762, 763, 819, 827, 846, 866, 932, 940, 943, 969, 1047, 1066, 1189, 1203, 1214, 1221, 1308, 1309, 1382, 1383, 1509, 1527, 1558, 1574, 1643, 1654, 3153, 3189, 3189, 3239, 3258, 3258], "ζ = 1/4*": [20, 42, 79, 94, 96, 105, 108, 114, 119, 139, 146, 148, 152, 160, 170, 190, 193, 205, 210, 244, 247, 251, 269, 277, 343, 356, 546, 547, 583, 587, 669, 670, 706, 710, 773, 774, 819, 825, 845, 864, 933, 943, 945, 969, 1050, 1066, 1185, 1200, 1215, 1219, 1305, 1305, 1397, 1398, 1496, 1508, 1567, 1579, 1648, 1655, 3165, 3189, 3189, 3238, 3258, 3258], "ζ = 1/2": [30, 69, 76, 82, 103, 104, 108, 116, 132, 139, 152, 153, 165, 169, 192, 195, 201, 206, 220, 245, 246, 247, 249, 265, 331, 332, 547, 547, 586, 590, 662, 662, 706, 710, 782, 783, 819, 823, 845, 863, 935, 944, 950, 969, 1052, 1067, 1182, 1197, 1217, 1217, 1302, 1303, 1414, 1415, 1484, 1488, 1575, 1582, 1654, 1654, 3179, 3189, 3189, 3236, 3258, 3258]}}, "density_of_states": {"bin_width_cm-1": 200, "percent_of_modes": [26, 14, 6, 9, 12, 6, 8, 8, 3, 0, 0, 0, 0, 0, 0, 6, 3]}, "mean_frequency_cm-1": 898, "mean_frequency_by_element_cm-1": {"Na": 179, "C": 852, "O": 450, "N": 773, "H": 1700}, "debye_temperature_of_the_mean_frequency_K": 1723, "widest_gap_cm-1": 1489, "branch_groups": [{"branches": 24, "range_cm-1": [0, 294], "kinetic_energy_percent": {"O": 41, "Na": 25, "C": 16, "N": 15}}, {"branches": 2, "range_cm-1": [330, 380], "kinetic_energy_percent": {"O": 71, "N": 13}}, {"branches": 2, "range_cm-1": [546, 556], "kinetic_energy_percent": {"C": 38, "N": 34, "H": 20}}, {"branches": 2, "range_cm-1": [574, 590], "kinetic_energy_percent": {"O": 57, "C": 20, "N": 18}}, {"branches": 2, "range_cm-1": [661, 682], "kinetic_energy_percent": {"O": 52, "C": 27, "N": 15}}, {"branches": 2, "range_cm-1": [706, 710], "kinetic_energy_percent": {"N": 72, "O": 15}}, {"branches": 2, "range_cm-1": [759, 783], "kinetic_energy_percent": {"O": 49, "N": 27, "C": 17}}, {"branches": 2, "range_cm-1": [819, 828], "kinetic_energy_percent": {"H": 72, "C": 24}}, {"branches": 2, "range_cm-1": [845, 866], "kinetic_energy_percent": {"H": 90}}, {"branches": 4, "range_cm-1": [925, 974], "kinetic_energy_percent": {"H": 45, "O": 23, "N": 22}}, {"branches": 2, "range_cm-1": [1035, 1070], "kinetic_energy_percent": {"O": 49, "C": 33}}, {"branches": 4, "range_cm-1": [1182, 1231], "kinetic_energy_percent": {"C": 30, "H": 29, "N": 26, "O": 15}}, {"branches": 2, "range_cm-1": [1302, 1328], "kinetic_energy_percent": {"H": 70, "N": 19}}, {"branches": 2, "range_cm-1": [1382, 1442], "kinetic_energy_percent": {"H": 38, "N": 35, "C": 20}}, {"branches": 2, "range_cm-1": [1484, 1540], "kinetic_energy_percent": {"H": 49, "N": 27, "C": 19}}, {"branches": 2, "range_cm-1": [1547, 1584], "kinetic_energy_percent": {"C": 47, "N": 29, "H": 22}}, {"branches": 2, "range_cm-1": [1643, 1659], "kinetic_energy_percent": {"C": 39, "H": 31, "N": 29}}, {"branches": 4, "range_cm-1": [3148, 3247], "kinetic_energy_percent": {"H": 92}}, {"branches": 2, "range_cm-1": [3258, 3260], "kinetic_energy_percent": {"H": 92}}], "zero_point_energy_meV_per_atom": 167.0, "vibrational_free_energy_meV_per_atom": {"50 K": 167, "100 K": 165, "200 K": 158, "298 K": 146, "600 K": 85, "1000 K": -37}, "vibrational_entropy_J_per_K_mol_atoms": {"50 K": 1.2, "100 K": 4.2, "200 K": 9.6, "298 K": 13.9, "600 K": 24.3, "1000 K": 34.2}, "isochoric_heat_capacity_J_per_K_mol_atoms": {"50 K": 2.7, "100 K": 6.1, "200 K": 9.6, "298 K": 12.2, "600 K": 17.6, "1000 K": 20.8}, "isochoric_specific_heat_at_298_K_J_per_g_K": 1.06, "mean_on_site_force_constant_N_per_m": {"Na": 49, "C": 829, "O": 371, "N": 715, "H": 237}, "rms_displacement_along_one_axis_at_298_K_Å": {"Na": 0.139, "C": 0.133, "O": 0.145, "N": 0.129, "H": 0.194}, "rms_displacement_along_one_axis_at_0_K_Å": {"Na": 0.07, "C": 0.067, "O": 0.072, "N": 0.064, "H": 0.135}, "rms_displacement_by_axis_at_298_K_Å": {"Na": {"a": 0.138, "b": 0.139, "c": 0.14}, "C": {"a": 0.118, "b": 0.171, "c": 0.097}, "O": {"a": 0.122, "b": 0.19, "c": 0.106}, "N": {"a": 0.123, "b": 0.161, "c": 0.096}, "H": {"a": 0.147, "b": 0.259, "c": 0.147}}}, "structure": {"cell": {"a": 4.983, "b": 6.316, "c": 7.29, "beta": 107.07}, "sites": [["Na", "2a", 0, 0, 0], ["C", "2e", 0.2262, 0.25, 0.44], ["C", "2e", 0.4515, 0.25, 0.6116], ["O", "2e", 0.1673, 0.25, 0.809], ["O", "2e", 0.5348, 0.25, 0.2719], ["O", "2e", 0.6276, 0.25, 0.935], ["N", "2e", 0.2541, 0.25, 0.2685], ["N", "2e", 0.4093, 0.25, 0.7826], ["H", "2e", 0.011, 0.25, 0.4447], ["H", "2e", 0.5339, 0.25, 0.1355], ["H", "2e", 0.6684, 0.25, 0.6138]], "relaxed_in": "r²SCAN", "starting_structure": "a measured one from the Crystallography Open Database"}, "ground_state": {"method": "r²SCAN", "program": "dft", "energy_above_hull_meV_per_atom": 579, "magnetic_order": "none"}, "notes_on_the_results": {"notes": ["For the interpolation, each force constant, apart from the dipoles' part, which is summed by Ewald's method, is shared among its pair's periodic images, with weights that fall as the seventh power of their distance, and the shares are then adjusted to meet Born and Huang's conditions of rotational invariance and zero stress. That leaves the modes at the superlattice's own wavevectors as they were calculated.", "Calculated apart, the lowest mode is 23 cm⁻¹ at q = (1/6, 0, 0), where the interpolation gives 22.", "The zone's boundary is listed only where a wave doubles the cell. The softest mode there has 51% of its kinetic energy on O, 25% on Na and 20% on N, and moves the atoms mostly along b. O moves furthest.", "The dispersion's lines are in the reciprocal axes of the conventional cell, and run from Γ up to the wave that doubles the primitive cell. A point with * is interpolated, which is least sure for the lowest branches, and can make a real mode imaginary, or an imaginary one real. At ζ = 0 the longitudinal modes have their shift for that direction. On a superlattice under 10 Å across, a low mode with * can be off by half or more, as one was in our test of HfVGe."]}, "run_times": {"this_property": ["r²SCAN single point, 209 runs: from 7 s (22 atoms, 128 k-points) to 57 s (132 atoms, 24 k-points) on 16 vCPUs, summing to 68 min.", "r²SCAN DFPT permittivity and Born charges with their ground state (22 atoms, 72 k-points, further k-points of its own for the field's response): 13 s on 16 vCPUs (AMD EPYC).", "phonopy, phonon spectrum and thermal properties from given force constants (22 atoms): 7 s on 4 vCPUs (AMD EPYC).", "phonopy, phonon spectrum and thermal properties from given force constants (22 atoms): 99 s on 1 vCPU (Intel Xeon).", "phonopy, phonon density of states from given force constants (22 atoms): 33 s on 1 vCPU (Intel Xeon).", "phonopy, phonon dispersion from given force constants (22 atoms): 1 s on 1 vCPU (Intel Xeon).", "Together these used 18 vCPU-hours."]}}